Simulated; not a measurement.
{"material": "amorphous AlPrO₃ on GaN", "family": "amorphous insulators on GaN and silicon carbide", "design": {"channel": "GaN", "host": "Al", "guest": "Pr", "share": 0.5, "nitrogen": 0}, "what": "one periodic stack of amorphous AlPrO₃ and GaN(0001), with two interfaces", "formula": "Al22Ga120Pr22H18N120O75", "method": "Quenched from the melt with the learned potential PET-MAD, and partly relaxed in r²SCAN (our DFT code) with the channel's inner planes held. The barriers use this stack's line-up, HSE06 edges for the channel, and dielectric-dependent PBE0 edges for the vibrating glass. The channel is two mirrored halves, whose backs are capped with hydrogen and face each other across a gap.", "check_against_measurements": {"summary": "Barriers for holes were compared with 18 photoemission values from three groups, mostly of simple oxides on GaN. A change of insulator within one group's values was 0.63 eV off, against 1.03 eV for predicting no change, but among the metal oxides alone it was hardly better than predicting no change. Barriers for electrons failed the same check (1.6 eV off, no better than no change), and oxynitrides, the interface's own dipole and the other properties are unchecked.", "properties": {"barrier for holes": {"bar": "missed, with an error in a change of 0.63 eV, where 0.5 was allowed and predicting no change gives 1.03", "least_change_taken_as_resolved": "0.65 eV"}}, "failed": {"barrier for electrons": "an error in a change of 1.63 eV, against a bar of 0.50 and 1.60 for predicting no change"}}, "known_limit": "Against 12 measured cases on GaN and SiC, ten of this method's conduction edges were within about 0.8 eV, as often high as low. MgO's was about 3 eV too low, and that of an oxide of Al and Ti 1.5 eV too high. So a change in the barrier for electrons between insulators was no better than predicting none. Where our DFT code holds a lanthanide's 4f shell in the core, it uses pslibrary's PAW files with an added f projector. That projector was set by agreement with VASP, so a repeat in VASP isn't wholly independent.", "caveats": ["The learned potential treated Pr as La. DFT has Pr with its 4f shell in the core, so the edges leave out any 4f levels.", "By our own rule, a cell is partly crystallised if its cations' strongest Bragg peak is over half a perfect crystal's. Glassy ones have 0.15 to 0.4 of it, and some lie between.", "The hybrid's gaps of these glasses can miss those of real films by about 2 eV either way. Silica's is 9.9 eV against a measured 8.9 (Afanas'ev and Stesmans, 2000), and MgO's barriers on GaN are 2.3 eV for holes and 0.1 for electrons, against a measured 1.2 and 2.8 (Supardan and colleagues, 2019)."], "against_photoemission": "This very pair wasn't compared. In the check's Al₂O₃ on GaN, the insulator's conduction edge over the channel's valence edge is 0.13 eV above the median of 3 series of measurements (whose values span 0.8 eV), and the barrier for holes is within 0.1 eV of the median of 2 series of measurements (whose values span 0.8 eV). In the check's Al₀.₆₄Ti₀.₃₆O₁.₆₈ on GaN, the insulator's conduction edge over the channel's valence edge is 1.55 eV above one group's measured value, and the barrier for holes is 0.66 eV above one group's measured value. This design may miss by another amount.", "quench_ps": 13.8, "partly_crystallised": false, "strongest_bragg_peak_of_the_cations": 0.208, "barriers_ev": {"electrons": 1.935, "holes": 0.881}, "r2scan_gap_at_one_k_point_ev": 2.367, "largest_force_left_ev_angstrom": 0.038, "structure_from_learned_potential": {"lattice_angstrom": [[9.567, 5.524, 0.0], [-9.567, 5.524, 0.0], [0.0, 0.0, 46.915]], "sites_fractional": [["Ga", 0.0026, 0.5007, 0.5953], ["Ga", 0.1647, 0.8383, 0.6034], ["Ga", 0.9903, 0.0098, 0.5976], ["Ga", 0.1695, 0.3342, 0.59], ["Ga", 0.3311, 0.6711, 0.5987], ["Ga", 0.3317, 0.1644, 0.6008], ["Ga", 0.5038, 0.4925, 0.5992], ["Ga", 0.6585, 0.8244, 0.5981], ["Ga", 0.4991, 0.9979, 0.5992], ["Ga", 0.6697, 0.3266, 0.5951], ["Ga", 0.835, 0.6648, 0.601], ["Ga", 0.8478, 0.1607, 0.595], ["N", 0.1652, 0.672, 0.585], ["N", 0.3316, 0.9996, 0.5859], ["N", 0.1665, 0.1652, 0.5841], ["N", 0.3374, 0.5031, 0.5853], ["N", 0.4957, 0.8307, 0.5842], ["N", 0.4994, 0.3255, 0.5844], ["N", 0.6676, 0.661, 0.5854], ["N", 0.8216, 0.9865, 0.5815], ["N", 0.6745, 0.1598, 0.5845], ["N", 0.8354, 0.5002, 0.5836], ["N", 0.9983, 0.8403, 0.5877], ["N", 0.0031, 0.3346, 0.5824], ["Ga", 0.1675, 0.6692, 0.5432], ["Ga", 0.3326, 0.9994, 0.544], ["Ga", 0.1671, 0.1641, 0.5418], ["Ga", 0.3366, 0.5032, 0.5423], ["Ga", 0.5001, 0.8338, 0.5428], ["Ga", 0.4991, 0.3319, 0.5429], ["Ga", 0.6678, 0.6663, 0.5435], ["Ga", 0.8316, 0.9974, 0.5411], ["Ga", 0.6667, 0.1645, 0.5426], ["Ga", 0.8332, 0.5009, 0.5423], ["Ga", 1.0, 0.8334, 0.5444], ["Ga", 0.9988, 0.3336, 0.5406], ["N", 0.0, 0.5, 0.5291], ["N", 0.1667, 0.8333, 0.5291], ["N", 0.0, 0.0, 0.5291], ["N", 0.1667, 0.3333, 0.5291], ["N", 0.3333, 0.6667, 0.5291], ["N", 0.3333, 0.1667, 0.5291], ["N", 0.5, 0.5, 0.5291], ["N", 0.6667, 0.8333, 0.5291], ["N", 0.5, 0.0, 0.5291], ["N", 0.6667, 0.3333, 0.5291], ["N", 0.8333, 0.6667, 0.5291], ["N", 0.8333, 0.1667, 0.5291], ["Ga", 0.0, 0.5, 0.4873], ["Ga", 0.1667, 0.8333, 0.4873], ["Ga", 0.0, 0.0, 0.4873], ["Ga", 0.1667, 0.3333, 0.4873], ["Ga", 0.3333, 0.6667, 0.4873], ["Ga", 0.3333, 0.1667, 0.4873], ["Ga", 0.5, 0.5, 0.4873], ["Ga", 0.6667, 0.8333, 0.4873], ["Ga", 0.5, 0.0, 0.4873], ["Ga", 0.6667, 0.3333, 0.4873], ["Ga", 0.8333, 0.6667, 0.4873], ["Ga", 0.8333, 0.1667, 0.4873], ["N", 0.1667, 0.6667, 0.4737], ["N", 0.3333, 1.0, 0.4737], ["N", 0.1667, 0.1667, 0.4737], ["N", 0.3333, 0.5, 0.4737], ["N", 0.5, 0.8333, 0.4737], ["N", 0.5, 0.3333, 0.4737], ["N", 0.6667, 0.6667, 0.4737], ["N", 0.8333, 1.0, 0.4737], ["N", 0.6667, 0.1667, 0.4737], ["N", 0.8333, 0.5, 0.4737], ["N", 0.0, 0.8333, 0.4737], ["N", 1.0, 0.3333, 0.4737], ["Ga", 0.1667, 0.6667, 0.432], ["Ga", 0.3333, 1.0, 0.432], ["Ga", 0.1667, 0.1667, 0.432], ["Ga", 0.3333, 0.5, 0.432], ["Ga", 0.5, 0.8333, 0.432], ["Ga", 0.5, 0.3333, 0.432], ["Ga", 0.6667, 0.6667, 0.432], ["Ga", 0.8333, 1.0, 0.432], ["Ga", 0.6667, 0.1667, 0.432], ["Ga", 0.8333, 0.5, 0.432], ["Ga", 0.0, 0.8333, 0.432], ["Ga", 1.0, 0.3333, 0.432], ["N", 0.0, 0.5, 0.4183], ["N", 0.1667, 0.8333, 0.4183], ["N", 0.0, 0.0, 0.4183], ["N", 0.1667, 0.3333, 0.4183], ["N", 0.3333, 0.6667, 0.4183], ["N", 0.3333, 0.1667, 0.4183], ["N", 0.5, 0.5, 0.4183], ["N", 0.6667, 0.8333, 0.4183], ["N", 0.5, 0.0, 0.4183], ["N", 0.6667, 0.3333, 0.4183], ["N", 0.8333, 0.6667, 0.4183], ["N", 0.8333, 0.1667, 0.4183], ["Ga", 0.0, 0.5, 0.3766], ["Ga", 0.1667, 0.8333, 0.3766], ["Ga", 0.0, 0.0, 0.3766], ["Ga", 0.1667, 0.3333, 0.3766], ["Ga", 0.3333, 0.6667, 0.3766], ["Ga", 0.3333, 0.1667, 0.3766], ["Ga", 0.5, 0.5, 0.3766], ["Ga", 0.6667, 0.8333, 0.3766], ["Ga", 0.5, 0.0, 0.3766], ["Ga", 0.6667, 0.3333, 0.3766], ["Ga", 0.8333, 0.6667, 0.3766], ["Ga", 0.8333, 0.1667, 0.3766], ["N", 0.1667, 0.6667, 0.363], ["N", 0.3333, 1.0, 0.363], ["N", 0.1667, 0.1667, 0.363], ["N", 0.3333, 0.5, 0.363], ["N", 0.5, 0.8333, 0.363], ["N", 0.5, 0.3333, 0.363], ["N", 0.6667, 0.6667, 0.363], ["N", 0.8333, 1.0, 0.363], ["N", 0.6667, 0.1667, 0.363], ["N", 0.8333, 0.5, 0.363], ["N", 0.0, 0.8333, 0.363], ["N", 1.0, 0.3333, 0.363], ["H", 0.3333, 1.0, 0.3412], ["H", 0.1667, 0.1667, 0.3412], ["H", 0.3333, 0.5, 0.3412], ["H", 0.5, 0.8333, 0.3412], ["H", 0.6667, 0.6667, 0.3412], ["H", 0.6667, 0.1667, 0.3412], ["H", 0.8333, 0.5, 0.3412], ["H", 0.0, 0.8333, 0.3412], ["H", 1.0, 0.3333, 0.3412], ["Ga", 0.9948, 0.5009, 0.9995], ["Ga", 0.1652, 0.831, 0.9981], ["Ga", 0.9963, 0.9927, 0.9998], ["Ga", 0.1633, 0.3345, 0.0006], ["Ga", 0.3309, 0.6658, 0.9977], ["Ga", 0.3322, 0.1665, 0.0076], ["Ga", 0.5006, 0.505, 0.9993], ["Ga", 0.6687, 0.838, 0.9985], ["Ga", 0.4986, 0.9999, 1.0], ["Ga", 0.668, 0.3323, 0.0022], ["Ga", 0.8241, 0.6612, 0.0017], ["Ga", 0.8338, 0.1679, 0.0024], ["N", 0.1663, 0.6668, 0.013], ["N", 0.3308, 0.9983, 0.0136], ["N", 0.1636, 0.1656, 0.0131], ["N", 0.3329, 0.5009, 0.013], ["N", 0.4965, 0.8321, 0.0122], ["N", 0.4997, 0.3353, 0.0136], ["N", 0.6624, 0.6695, 0.0144], ["N", 0.8353, 0.0011, 0.0142], ["N", 0.6631, 0.1642, 0.0149], ["N", 0.8309, 0.4982, 0.0149], ["N", 0.9977, 0.8275, 0.0134], ["N", 0.9991, 0.3362, 0.0145], ["Ga", 0.167, 0.6665, 0.0546], ["Ga", 0.3329, 0.9974, 0.0561], ["Ga", 0.1641, 0.1665, 0.056], ["Ga", 0.3338, 0.5011, 0.0549], ["Ga", 0.4996, 0.8323, 0.0545], ["Ga", 0.5018, 0.3358, 0.0562], ["Ga", 0.6662, 0.6677, 0.0555], ["Ga", 0.8331, 0.9993, 0.0554], ["Ga", 0.6662, 0.166, 0.056], ["Ga", 0.8343, 0.5003, 0.056], ["Ga", 0.0002, 0.8324, 0.0551], ["Ga", 0.9999, 0.3344, 0.0557], ["N", 0.0, 0.5, 0.069], ["N", 0.1667, 0.8333, 0.069], ["N", 0.0, 0.0, 0.069], ["N", 0.1667, 0.3333, 0.069], ["N", 0.3333, 0.6667, 0.069], ["N", 0.3333, 0.1667, 0.069], ["N", 0.5, 0.5, 0.069], ["N", 0.6667, 0.8333, 0.069], ["N", 0.5, 0.0, 0.069], ["N", 0.6667, 0.3333, 0.069], ["N", 0.8333, 0.6667, 0.069], ["N", 0.8333, 0.1667, 0.069], ["Ga", 0.0, 0.5, 0.1107], ["Ga", 0.1667, 0.8333, 0.1107], ["Ga", 0.0, 0.0, 0.1107], ["Ga", 0.1667, 0.3333, 0.1107], ["Ga", 0.3333, 0.6667, 0.1107], ["Ga", 0.3333, 0.1667, 0.1107], ["Ga", 0.5, 0.5, 0.1107], ["Ga", 0.6667, 0.8333, 0.1107], ["Ga", 0.5, 0.0, 0.1107], ["Ga", 0.6667, 0.3333, 0.1107], ["Ga", 0.8333, 0.6667, 0.1107], ["Ga", 0.8333, 0.1667, 0.1107], ["N", 0.1667, 0.6667, 0.1244], ["N", 0.3333, 1.0, 0.1244], ["N", 0.1667, 0.1667, 0.1244], ["N", 0.3333, 0.5, 0.1244], ["N", 0.5, 0.8333, 0.1244], ["N", 0.5, 0.3333, 0.1244], ["N", 0.6667, 0.6667, 0.1244], ["N", 0.8333, 1.0, 0.1244], ["N", 0.6667, 0.1667, 0.1244], ["N", 0.8333, 0.5, 0.1244], ["N", 0.0, 0.8333, 0.1244], ["N", 1.0, 0.3333, 0.1244], ["Ga", 0.1667, 0.6667, 0.1661], ["Ga", 0.3333, 1.0, 0.1661], ["Ga", 0.1667, 0.1667, 0.1661], ["Ga", 0.3333, 0.5, 0.1661], ["Ga", 0.5, 0.8333, 0.1661], ["Ga", 0.5, 0.3333, 0.1661], ["Ga", 0.6667, 0.6667, 0.1661], ["Ga", 0.8333, 1.0, 0.1661], ["Ga", 0.6667, 0.1667, 0.1661], ["Ga", 0.8333, 0.5, 0.1661], ["Ga", 0.0, 0.8333, 0.1661], ["Ga", 1.0, 0.3333, 0.1661], ["N", 0.0, 0.5, 0.1797], ["N", 0.1667, 0.8333, 0.1797], ["N", 0.0, 0.0, 0.1797], ["N", 0.1667, 0.3333, 0.1797], ["N", 0.3333, 0.6667, 0.1797], ["N", 0.3333, 0.1667, 0.1797], ["N", 0.5, 0.5, 0.1797], ["N", 0.6667, 0.8333, 0.1797], ["N", 0.5, 0.0, 0.1797], ["N", 0.6667, 0.3333, 0.1797], ["N", 0.8333, 0.6667, 0.1797], ["N", 0.8333, 0.1667, 0.1797], ["Ga", 0.0, 0.5, 0.2214], ["Ga", 0.1667, 0.8333, 0.2214], ["Ga", 0.0, 0.0, 0.2214], ["Ga", 0.1667, 0.3333, 0.2214], ["Ga", 0.3333, 0.6667, 0.2214], ["Ga", 0.3333, 0.1667, 0.2214], ["Ga", 0.5, 0.5, 0.2214], ["Ga", 0.6667, 0.8333, 0.2214], ["Ga", 0.5, 0.0, 0.2214], ["Ga", 0.6667, 0.3333, 0.2214], ["Ga", 0.8333, 0.6667, 0.2214], ["Ga", 0.8333, 0.1667, 0.2214], ["N", 0.1667, 0.6667, 0.2351], ["N", 0.3333, 1.0, 0.2351], ["N", 0.1667, 0.1667, 0.2351], ["N", 0.3333, 0.5, 0.2351], ["N", 0.5, 0.8333, 0.2351], ["N", 0.5, 0.3333, 0.2351], ["N", 0.6667, 0.6667, 0.2351], ["N", 0.8333, 1.0, 0.2351], ["N", 0.6667, 0.1667, 0.2351], ["N", 0.8333, 0.5, 0.2351], ["N", 0.0, 0.8333, 0.2351], ["N", 1.0, 0.3333, 0.2351], ["H", 0.3333, 1.0, 0.2568], ["H", 0.1667, 0.1667, 0.2568], ["H", 0.3333, 0.5, 0.2568], ["H", 0.5, 0.8333, 0.2568], ["H", 0.6667, 0.6667, 0.2568], ["H", 0.6667, 0.1667, 0.2568], ["H", 0.8333, 0.5, 0.2568], ["H", 0.0, 0.8333, 0.2568], ["H", 1.0, 0.3333, 0.2568], ["O", 0.9527, 0.1269, 0.6269], ["Pr", 0.2108, 0.1218, 0.8659], ["O", 0.9351, 0.572, 0.7331], ["Al", 0.8423, 0.4687, 0.6473], ["O", 0.6845, 0.8187, 0.855], ["O", 0.7248, 0.2928, 0.809], ["Pr", 0.5232, 0.2934, 0.6674], ["Al", 0.6687, 0.1698, 0.9497], ["O", 0.41, 0.2147, 0.7803], ["Al", 0.066, 0.2263, 0.7425], ["Pr", 0.4169, 0.3615, 0.7357], ["O", 0.9963, 0.9745, 0.9612], ["Al", 0.3741, 0.9403, 0.848], ["Al", 0.9684, 0.0726, 0.8226], ["O", 0.0024, 0.5107, 0.9601], ["O", 0.1895, 0.2775, 0.7713], ["O", 0.523, 0.8657, 0.7701], ["Al", 0.6496, 0.4606, 0.9449], ["Pr", 0.1963, 0.5566, 0.8678], ["Pr", 0.6576, 0.0363, 0.8039], ["O", 0.6313, 0.1465, 0.6905], ["O", 0.1746, 0.2037, 0.7182], ["O", 0.666, 0.4417, 0.7625], ["Al", 0.6072, 0.1392, 0.8815], ["O", 0.6691, 0.3132, 0.8735], ["Al", 0.6037, 0.2813, 0.7822], ["O", 0.8234, 0.7519, 0.7508], ["O", 0.9166, 0.0435, 0.7447], ["O", 0.5307, 0.4825, 0.6978], ["Pr", 0.7303, 0.6617, 0.8215], ["O", 0.6982, 0.3209, 0.6335], ["Pr", 0.3636, 0.9454, 0.7646], ["O", 0.1423, 0.1522, 0.9108], ["Al", 0.0658, 0.7615, 0.8606], ["O", 0.9165, 0.1462, 0.6902], ["O", 0.4232, 0.0321, 0.8835], ["O", 0.0326, 0.455, 0.8002], ["O", 0.0192, 0.9552, 0.6976], ["O", 0.3731, 0.5439, 0.7484], ["O", 0.8061, 0.4509, 0.6835], ["O", 0.3092, 0.1767, 0.6394], ["O", 0.7174, 0.8683, 0.6975], ["O", 0.5389, 0.8544, 0.905], ["O", 0.7595, 0.5375, 0.9131], ["Pr", 0.3145, 0.3665, 0.9219], ["Pr", 0.8818, 0.42, 0.9014], ["Al", 0.589, 0.4052, 0.8847], ["O", 0.0213, 0.3528, 0.736], ["Pr", 0.9699, 0.767, 0.934], ["O", 0.5124, 0.4967, 0.9601], ["Pr", 0.604, 0.7074, 0.9243], ["O", 0.5044, 0.475, 0.6376], ["Al", 0.5603, 0.8599, 0.8678], ["O", 0.4094, 0.561, 0.8879], ["O", 0.0936, 0.6622, 0.836], ["O", 0.1526, 0.346, 0.9617], ["O", 0.0892, 0.7093, 0.8955], ["O", 0.609, 0.1529, 0.7606], ["O", 0.2055, 0.7027, 0.776], ["O", 0.1627, 0.8425, 0.6423], ["Al", 0.229, 0.1527, 0.7852], ["Pr", 0.3352, 0.8917, 0.6739], ["O", 0.5146, 0.3507, 0.9195], ["O", 0.2544, 0.4207, 0.842], ["Pr", 0.1782, 0.5938, 0.7287], ["O", 0.212, 0.4364, 0.6699], ["O", 0.3897, 0.7887, 0.8536], ["O", 0.1444, 0.118, 0.8173], ["O", 0.7058, 0.1702, 0.9135], ["Al", 0.4384, 0.489, 0.854], ["O", 0.1324, 0.0037, 0.761], ["Pr", 0.926, 0.0857, 0.9319], ["O", 0.679, 0.8533, 0.9602], ["Pr", 0.1348, 0.2069, 0.6663], ["O", 0.9139, 0.7714, 0.8577], ["O", 0.1253, 0.6373, 0.6831], ["O", 0.8522, 0.6294, 0.6391], ["Pr", 0.9619, 0.7094, 0.6901], ["O", 0.3097, 0.6468, 0.9571], ["O", 0.4097, 0.3259, 0.8695], ["Al", 0.1584, 0.5488, 0.6559], ["O", 0.9124, 0.6405, 0.7922], ["O", 0.6488, 0.8255, 0.6369], ["O", 0.7882, 0.6226, 0.9636], ["O", 0.8184, 0.175, 0.9637], ["O", 0.3563, 0.1439, 0.7046], ["Pr", 0.3533, 0.8665, 0.9259], ["O", 0.631, 0.0364, 0.8558], ["Al", 0.8966, 0.3355, 0.8224], ["Pr", 0.7901, 0.2981, 0.7215], ["O", 0.6269, 0.5486, 0.8625], ["O", 0.8745, 0.9212, 0.8001], ["O", 0.9995, 0.4735, 0.6355], ["O", 0.3146, 0.6691, 0.6381], ["O", 0.5076, 0.027, 0.9605], ["Al", 0.886, 0.9927, 0.7073], ["O", 0.5031, 0.0051, 0.638], ["O", 0.1831, 0.8429, 0.959], ["O", 0.4289, 0.9995, 0.8129], ["O", 0.1953, 0.8721, 0.718], ["O", 0.8407, 0.8642, 0.9083], ["Al", 0.1436, 0.4948, 0.9486], ["O", 0.4922, 0.5599, 0.817], ["O", 0.2074, 0.9223, 0.8518], ["O", 0.946, 0.3854, 0.8582], ["O", 0.67, 0.3249, 0.9621], ["O", 0.4081, 0.7501, 0.7045], ["O", 0.1177, 0.4487, 0.9128], ["Al", 0.9394, 0.9181, 0.7659], ["Pr", 0.4963, 0.6351, 0.6664], ["Al", 0.1818, 0.0305, 0.7185], ["O", 0.8978, 0.1779, 0.8143], ["Al", 0.848, 0.8752, 0.8712], ["O", 0.96, 0.0447, 0.8595], ["Pr", 0.574, 0.7558, 0.7373], ["Al", 0.0604, 0.6262, 0.7999], ["Pr", 0.7169, 0.0448, 0.6598], ["Pr", 0.2749, 0.5014, 0.7955], ["Al", 0.8346, 0.5973, 0.7584]]}, "structure_after_r2scan": {"lattice_angstrom": [[9.567, 5.524, 0.0], [-9.567, 5.524, 0.0], [0.0, 0.0, 46.915]], "sites_fractional": [["Ga", 0.0025, 0.5023, 0.5955], ["Ga", 0.1645, 0.8397, 0.6041], ["Ga", 0.9916, 0.0111, 0.5979], ["Ga", 0.1683, 0.3336, 0.5917], ["Ga", 0.3318, 0.673, 0.5985], ["Ga", 0.3325, 0.1662, 0.6013], ["Ga", 0.5046, 0.4943, 0.5993], ["Ga", 0.6599, 0.8264, 0.5985], ["Ga", 0.4999, 0.9988, 0.5998], ["Ga", 0.6692, 0.3278, 0.5955], ["Ga", 0.8355, 0.6667, 0.6006], ["Ga", 0.8479, 0.1623, 0.5954], ["N", 0.1652, 0.6732, 0.585], ["N", 0.3321, 0.0004, 0.5863], ["N", 0.1672, 0.1661, 0.5841], ["N", 0.3365, 0.5032, 0.5855], ["N", 0.4972, 0.8323, 0.5841], ["N", 0.4996, 0.3268, 0.5843], ["N", 0.6685, 0.6633, 0.5852], ["N", 0.8231, 0.9889, 0.5818], ["N", 0.6746, 0.1614, 0.5846], ["N", 0.8354, 0.5013, 0.5836], ["N", 0.9991, 0.8415, 0.5876], ["N", 0.0032, 0.3361, 0.5826], ["Ga", 0.1674, 0.6695, 0.5434], ["Ga", 0.3326, 0.9996, 0.5445], ["Ga", 0.1675, 0.1648, 0.5422], ["Ga", 0.336, 0.5027, 0.5428], ["Ga", 0.5003, 0.8341, 0.5431], ["Ga", 0.499, 0.332, 0.5431], ["Ga", 0.6679, 0.6667, 0.5436], ["Ga", 0.8315, 0.9975, 0.5414], ["Ga", 0.6668, 0.1647, 0.5429], ["Ga", 0.8333, 0.5011, 0.5425], ["Ga", 0.0003, 0.834, 0.5446], ["Ga", 0.9993, 0.3339, 0.541], ["N", 0.0, 0.5, 0.5291], ["N", 0.1667, 0.8333, 0.5291], ["N", 0.0, 0.0, 0.5291], ["N", 0.1667, 0.3333, 0.5291], ["N", 0.3333, 0.6667, 0.5291], ["N", 0.3333, 0.1667, 0.5291], ["N", 0.5, 0.5, 0.5291], ["N", 0.6667, 0.8333, 0.5291], ["N", 0.5, 0.0, 0.5291], ["N", 0.6667, 0.3333, 0.5291], ["N", 0.8333, 0.6667, 0.5291], ["N", 0.8333, 0.1667, 0.5291], ["Ga", 0.0, 0.5, 0.4873], ["Ga", 0.1667, 0.8333, 0.4873], ["Ga", 0.0, 0.0, 0.4873], ["Ga", 0.1667, 0.3333, 0.4873], ["Ga", 0.3333, 0.6667, 0.4873], ["Ga", 0.3333, 0.1667, 0.4873], ["Ga", 0.5, 0.5, 0.4873], ["Ga", 0.6667, 0.8333, 0.4873], ["Ga", 0.5, 0.0, 0.4873], ["Ga", 0.6667, 0.3333, 0.4873], ["Ga", 0.8333, 0.6667, 0.4873], ["Ga", 0.8333, 0.1667, 0.4873], ["N", 0.1667, 0.6667, 0.4737], ["N", 0.3333, 1.0, 0.4737], ["N", 0.1667, 0.1667, 0.4737], ["N", 0.3333, 0.5, 0.4737], ["N", 0.5, 0.8333, 0.4737], ["N", 0.5, 0.3333, 0.4737], ["N", 0.6667, 0.6667, 0.4737], ["N", 0.8333, 1.0, 0.4737], ["N", 0.6667, 0.1667, 0.4737], ["N", 0.8333, 0.5, 0.4737], ["N", 0.0, 0.8333, 0.4737], ["N", 1.0, 0.3333, 0.4737], ["Ga", 0.1667, 0.6667, 0.432], ["Ga", 0.3333, 1.0, 0.432], ["Ga", 0.1667, 0.1667, 0.432], ["Ga", 0.3333, 0.5, 0.432], ["Ga", 0.5, 0.8333, 0.432], ["Ga", 0.5, 0.3333, 0.432], ["Ga", 0.6667, 0.6667, 0.432], ["Ga", 0.8333, 1.0, 0.432], ["Ga", 0.6667, 0.1667, 0.432], ["Ga", 0.8333, 0.5, 0.432], ["Ga", 0.0, 0.8333, 0.432], ["Ga", 1.0, 0.3333, 0.432], ["N", 0.0, 0.5, 0.4183], ["N", 0.1667, 0.8333, 0.4183], ["N", 0.0, 0.0, 0.4183], ["N", 0.1667, 0.3333, 0.4183], ["N", 0.3333, 0.6667, 0.4183], ["N", 0.3333, 0.1667, 0.4183], ["N", 0.5, 0.5, 0.4183], ["N", 0.6667, 0.8333, 0.4183], ["N", 0.5, 0.0, 0.4183], ["N", 0.6667, 0.3333, 0.4183], ["N", 0.8333, 0.6667, 0.4183], ["N", 0.8333, 0.1667, 0.4183], ["Ga", 0.0, 0.5, 0.3766], ["Ga", 0.1667, 0.8333, 0.3766], ["Ga", 0.0, 0.0, 0.3766], ["Ga", 0.1667, 0.3333, 0.3766], ["Ga", 0.3333, 0.6667, 0.3766], ["Ga", 0.3333, 0.1667, 0.3766], ["Ga", 0.5, 0.5, 0.3766], ["Ga", 0.6667, 0.8333, 0.3766], ["Ga", 0.5, 0.0, 0.3766], ["Ga", 0.6667, 0.3333, 0.3766], ["Ga", 0.8333, 0.6667, 0.3766], ["Ga", 0.8333, 0.1667, 0.3766], ["N", 0.1667, 0.6667, 0.363], ["N", 0.3333, 1.0, 0.363], ["N", 0.1667, 0.1667, 0.363], ["N", 0.3333, 0.5, 0.363], ["N", 0.5, 0.8333, 0.363], ["N", 0.5, 0.3333, 0.363], ["N", 0.6667, 0.6667, 0.363], ["N", 0.8333, 1.0, 0.363], ["N", 0.6667, 0.1667, 0.363], ["N", 0.8333, 0.5, 0.363], ["N", 0.0, 0.8333, 0.363], ["N", 1.0, 0.3333, 0.363], ["H", 0.3333, 1.0, 0.3412], ["H", 0.1667, 0.1667, 0.3412], ["H", 0.3333, 0.5, 0.3412], ["H", 0.5, 0.8333, 0.3412], ["H", 0.6667, 0.6667, 0.3412], ["H", 0.6667, 0.1667, 0.3412], ["H", 0.8333, 0.5, 0.3412], ["H", 0.0, 0.8333, 0.3412], ["H", 1.0, 0.3333, 0.3412], ["Ga", 0.9964, 0.5024, 0.9991], ["Ga", 0.1673, 0.8331, 0.9976], ["Ga", 0.9976, 0.9947, 0.9991], ["Ga", 0.1659, 0.3371, 0.9998], ["Ga", 0.3328, 0.6684, 0.9972], ["Ga", 0.3338, 0.168, 0.0068], ["Ga", 0.5029, 0.5079, 0.9984], ["Ga", 0.67, 0.8386, 0.9979], ["Ga", 0.5018, 0.0026, 0.9992], ["Ga", 0.6701, 0.3345, 0.0014], ["Ga", 0.8266, 0.6636, 0.0016], ["Ga", 0.8362, 0.1689, 0.0023], ["N", 0.1678, 0.6684, 0.0128], ["N", 0.3336, 0.0003, 0.0133], ["N", 0.1655, 0.1679, 0.0129], ["N", 0.3352, 0.5032, 0.0126], ["N", 0.4982, 0.8344, 0.012], ["N", 0.5017, 0.3373, 0.0131], ["N", 0.6641, 0.6706, 0.0143], ["N", 0.8363, 0.0017, 0.0141], ["N", 0.6654, 0.1667, 0.0146], ["N", 0.8327, 0.4995, 0.0148], ["N", 0.0002, 0.8301, 0.0132], ["N", 0.0018, 0.3381, 0.0143], ["Ga", 0.1671, 0.6667, 0.0543], ["Ga", 0.3332, 0.9976, 0.0556], ["Ga", 0.1642, 0.1668, 0.0556], ["Ga", 0.3341, 0.5015, 0.0545], ["Ga", 0.4996, 0.8326, 0.0541], ["Ga", 0.5021, 0.3362, 0.0557], ["Ga", 0.6662, 0.6678, 0.0552], ["Ga", 0.8331, 0.9993, 0.0552], ["Ga", 0.6663, 0.1662, 0.0557], ["Ga", 0.8345, 0.5004, 0.0557], ["Ga", 0.0004, 0.8327, 0.0548], ["Ga", 0.0003, 0.3348, 0.0554], ["N", 0.0, 0.5, 0.069], ["N", 0.1667, 0.8333, 0.069], ["N", 0.0, 0.0, 0.069], ["N", 0.1667, 0.3333, 0.069], ["N", 0.3333, 0.6667, 0.069], ["N", 0.3333, 0.1667, 0.069], ["N", 0.5, 0.5, 0.069], ["N", 0.6667, 0.8333, 0.069], ["N", 0.5, 0.0, 0.069], ["N", 0.6667, 0.3333, 0.069], ["N", 0.8333, 0.6667, 0.069], ["N", 0.8333, 0.1667, 0.069], ["Ga", 0.0, 0.5, 0.1107], ["Ga", 0.1667, 0.8333, 0.1107], ["Ga", 0.0, 0.0, 0.1107], ["Ga", 0.1667, 0.3333, 0.1107], ["Ga", 0.3333, 0.6667, 0.1107], ["Ga", 0.3333, 0.1667, 0.1107], ["Ga", 0.5, 0.5, 0.1107], ["Ga", 0.6667, 0.8333, 0.1107], ["Ga", 0.5, 0.0, 0.1107], ["Ga", 0.6667, 0.3333, 0.1107], ["Ga", 0.8333, 0.6667, 0.1107], ["Ga", 0.8333, 0.1667, 0.1107], ["N", 0.1667, 0.6667, 0.1244], ["N", 0.3333, 1.0, 0.1244], ["N", 0.1667, 0.1667, 0.1244], ["N", 0.3333, 0.5, 0.1244], ["N", 0.5, 0.8333, 0.1244], ["N", 0.5, 0.3333, 0.1244], ["N", 0.6667, 0.6667, 0.1244], ["N", 0.8333, 1.0, 0.1244], ["N", 0.6667, 0.1667, 0.1244], ["N", 0.8333, 0.5, 0.1244], ["N", 0.0, 0.8333, 0.1244], ["N", 1.0, 0.3333, 0.1244], ["Ga", 0.1667, 0.6667, 0.1661], ["Ga", 0.3333, 1.0, 0.1661], ["Ga", 0.1667, 0.1667, 0.1661], ["Ga", 0.3333, 0.5, 0.1661], ["Ga", 0.5, 0.8333, 0.1661], ["Ga", 0.5, 0.3333, 0.1661], ["Ga", 0.6667, 0.6667, 0.1661], ["Ga", 0.8333, 1.0, 0.1661], ["Ga", 0.6667, 0.1667, 0.1661], ["Ga", 0.8333, 0.5, 0.1661], ["Ga", 0.0, 0.8333, 0.1661], ["Ga", 1.0, 0.3333, 0.1661], ["N", 0.0, 0.5, 0.1797], ["N", 0.1667, 0.8333, 0.1797], ["N", 0.0, 0.0, 0.1797], ["N", 0.1667, 0.3333, 0.1797], ["N", 0.3333, 0.6667, 0.1797], ["N", 0.3333, 0.1667, 0.1797], ["N", 0.5, 0.5, 0.1797], ["N", 0.6667, 0.8333, 0.1797], ["N", 0.5, 0.0, 0.1797], ["N", 0.6667, 0.3333, 0.1797], ["N", 0.8333, 0.6667, 0.1797], ["N", 0.8333, 0.1667, 0.1797], ["Ga", 0.0, 0.5, 0.2214], ["Ga", 0.1667, 0.8333, 0.2214], ["Ga", 0.0, 0.0, 0.2214], ["Ga", 0.1667, 0.3333, 0.2214], ["Ga", 0.3333, 0.6667, 0.2214], ["Ga", 0.3333, 0.1667, 0.2214], ["Ga", 0.5, 0.5, 0.2214], ["Ga", 0.6667, 0.8333, 0.2214], ["Ga", 0.5, 0.0, 0.2214], ["Ga", 0.6667, 0.3333, 0.2214], ["Ga", 0.8333, 0.6667, 0.2214], ["Ga", 0.8333, 0.1667, 0.2214], ["N", 0.1667, 0.6667, 0.2351], ["N", 0.3333, 1.0, 0.2351], ["N", 0.1667, 0.1667, 0.2351], ["N", 0.3333, 0.5, 0.2351], ["N", 0.5, 0.8333, 0.2351], ["N", 0.5, 0.3333, 0.2351], ["N", 0.6667, 0.6667, 0.2351], ["N", 0.8333, 1.0, 0.2351], ["N", 0.6667, 0.1667, 0.2351], ["N", 0.8333, 0.5, 0.2351], ["N", 0.0, 0.8333, 0.2351], ["N", 1.0, 0.3333, 0.2351], ["H", 0.3333, 1.0, 0.2568], ["H", 0.1667, 0.1667, 0.2568], ["H", 0.3333, 0.5, 0.2568], ["H", 0.5, 0.8333, 0.2568], ["H", 0.6667, 0.6667, 0.2568], ["H", 0.6667, 0.1667, 0.2568], ["H", 0.8333, 0.5, 0.2568], ["H", 0.0, 0.8333, 0.2568], ["H", 1.0, 0.3333, 0.2568], ["O", 0.9585, 0.1319, 0.6271], ["Pr", 0.2069, 0.1388, 0.8635], ["O", 0.9394, 0.5913, 0.7319], ["Al", 0.8409, 0.4726, 0.6475], ["O", 0.6868, 0.8217, 0.8561], ["O", 0.7288, 0.3109, 0.8084], ["Pr", 0.5263, 0.305, 0.6685], ["Al", 0.6783, 0.1757, 0.9491], ["O", 0.4115, 0.2278, 0.7794], ["Al", 0.0681, 0.242, 0.7419], ["Pr", 0.4149, 0.3737, 0.7359], ["O", 0.0002, 0.9812, 0.9608], ["Al", 0.3775, 0.952, 0.8498], ["Al", 0.9636, 0.0843, 0.8217], ["O", 0.0035, 0.5111, 0.9598], ["O", 0.1939, 0.2948, 0.7706], ["O", 0.5291, 0.8872, 0.7692], ["Al", 0.656, 0.4676, 0.9441], ["Pr", 0.2002, 0.5656, 0.8669], ["Pr", 0.6581, 0.0571, 0.8036], ["O", 0.6324, 0.1555, 0.6904], ["O", 0.1761, 0.2166, 0.7179], ["O", 0.6692, 0.4563, 0.7608], ["Al", 0.6213, 0.1466, 0.8819], ["O", 0.6757, 0.3187, 0.8737], ["Al", 0.6079, 0.2997, 0.7816], ["O", 0.8206, 0.7668, 0.7506], ["O", 0.9214, 0.0587, 0.7447], ["O", 0.5296, 0.4912, 0.6972], ["Pr", 0.7371, 0.6778, 0.8211], ["O", 0.6971, 0.3256, 0.6337], ["Pr", 0.3676, 0.9632, 0.7652], ["O", 0.1466, 0.1667, 0.909], ["Al", 0.0714, 0.7737, 0.861], ["O", 0.9217, 0.1541, 0.6898], ["O", 0.4389, 0.0386, 0.8857], ["O", 0.0392, 0.4732, 0.7997], ["O", 0.0232, 0.9625, 0.6981], ["O", 0.3732, 0.5591, 0.7475], ["O", 0.8044, 0.462, 0.6835], ["O", 0.3124, 0.184, 0.6396], ["O", 0.7218, 0.8799, 0.6973], ["O", 0.5502, 0.8632, 0.9052], ["O", 0.7689, 0.553, 0.9132], ["Pr", 0.3218, 0.3789, 0.9208], ["Pr", 0.8888, 0.4351, 0.901], ["Al", 0.5892, 0.4071, 0.8829], ["O", 0.0226, 0.3675, 0.735], ["Pr", 0.9731, 0.7736, 0.9337], ["O", 0.5173, 0.5031, 0.9592], ["Pr", 0.6161, 0.7128, 0.9222], ["O", 0.5101, 0.4812, 0.6374], ["Al", 0.5652, 0.868, 0.8679], ["O", 0.4149, 0.5688, 0.8876], ["O", 0.1082, 0.6857, 0.8352], ["O", 0.1586, 0.352, 0.9607], ["O", 0.0866, 0.7099, 0.8954], ["O", 0.6144, 0.1715, 0.7604], ["O", 0.2111, 0.7196, 0.7754], ["O", 0.1595, 0.8466, 0.6429], ["Al", 0.2298, 0.1669, 0.7844], ["Pr", 0.3414, 0.8999, 0.6747], ["O", 0.5225, 0.3619, 0.9182], ["O", 0.2599, 0.4301, 0.8411], ["Pr", 0.1791, 0.6109, 0.7293], ["O", 0.2193, 0.4442, 0.6673], ["O", 0.3923, 0.799, 0.8551], ["O", 0.138, 0.1254, 0.8156], ["O", 0.727, 0.1826, 0.9133], ["Al", 0.4441, 0.4998, 0.8529], ["O", 0.1339, 0.0164, 0.7604], ["Pr", 0.9333, 0.0953, 0.9308], ["O", 0.679, 0.8519, 0.9599], ["Pr", 0.1387, 0.2133, 0.6668], ["O", 0.9207, 0.785, 0.8568], ["O", 0.1315, 0.6466, 0.6827], ["O", 0.8563, 0.6354, 0.6387], ["Pr", 0.971, 0.7225, 0.6872], ["O", 0.3107, 0.652, 0.9568], ["O", 0.4122, 0.3337, 0.8683], ["Al", 0.1611, 0.5563, 0.6557], ["O", 0.916, 0.6562, 0.7914], ["O", 0.6513, 0.8284, 0.6372], ["O", 0.7943, 0.6271, 0.9637], ["O", 0.8242, 0.1767, 0.9638], ["O", 0.3597, 0.1599, 0.705], ["Pr", 0.3606, 0.8729, 0.9255], ["O", 0.6406, 0.0441, 0.8555], ["Al", 0.902, 0.353, 0.8217], ["Pr", 0.7916, 0.3148, 0.7219], ["O", 0.6308, 0.5521, 0.8611], ["O", 0.8686, 0.9317, 0.7999], ["O", 0.0001, 0.4794, 0.6357], ["O", 0.3163, 0.678, 0.6377], ["O", 0.5151, 0.0327, 0.9597], ["Al", 0.8909, 0.0024, 0.7077], ["O", 0.5074, 0.0081, 0.6383], ["O", 0.185, 0.8471, 0.9587], ["O", 0.428, 0.0123, 0.8144], ["O", 0.2085, 0.8874, 0.7181], ["O", 0.8508, 0.875, 0.9078], ["Al", 0.1465, 0.4999, 0.9479], ["O", 0.4973, 0.5775, 0.8162], ["O", 0.2146, 0.9396, 0.8565], ["O", 0.9553, 0.4067, 0.8571], ["O", 0.6741, 0.3289, 0.9613], ["O", 0.4142, 0.7615, 0.7026], ["O", 0.1224, 0.4582, 0.9118], ["Al", 0.939, 0.9312, 0.7661], ["Pr", 0.4915, 0.6383, 0.666], ["Al", 0.1864, 0.0412, 0.7188], ["O", 0.8992, 0.194, 0.8133], ["Al", 0.8542, 0.8869, 0.8707], ["O", 0.9573, 0.0572, 0.8587], ["Pr", 0.5744, 0.7699, 0.7369], ["Al", 0.0661, 0.6441, 0.7995], ["Pr", 0.7185, 0.0455, 0.6616], ["Pr", 0.2802, 0.5188, 0.7947], ["Al", 0.8376, 0.6147, 0.7573]]}, "definitions": "The barrier for holes is the channel's valence edge less the insulator's, and that for electrons is the insulator's conduction edge less the channel's. By our own rule, the glass's valence edge passes over one filled level for every 20 anions, which in oxides usually puts it 0.2 to 0.7 eV under the highest, and with nitrogen can put it further. Its conduction edge passes over up to as many empty levels that are spread over fewer than ten atoms.", "run_times": ["r²SCAN and HSE06 on the channel's crystal in our DFT code (4 atoms): 11 s on 16 vCPUs (Intel Xeon).", "melt, quench and vibrations of the glass with PET-MAD, 6 runs (105 atoms): 2,364 to 2,852 s each on 4 vCPUs (AMD EPYC).", "r²SCAN relaxation of the glass in our DFT code, 6 runs (105 atoms): 169 to 544 s each on 16 vCPUs (AMD EPYC, Intel Xeon).", "levels of the glass in our DFT code, once with HSE06 and twice with dielectric-dependent PBE0, 6 runs (105 atoms): 219 to 388 s each on 16 vCPUs (AMD EPYC, Intel Xeon).", "melt and quench of the insulator on the channel with PET-MAD, 10 runs (287 atoms): 697 to 2,554 s each on 16 vCPUs (AMD EPYC, Intel Xeon).", "r²SCAN relaxation of the stack in our DFT code, 10 runs (377 atoms): 409 to 869 s each on 16 vCPUs (AMD EPYC)."]}